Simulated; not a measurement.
{"formula": "ZrCoP", "space_group": "P2_1/m", "property": "Bader charges", "method": {"name": "r²SCAN, with Bader's analysis of the density", "program": "our DFT code", "known_error": "In our tests on over 100 crystals, our DFT code's and VASP's mean charges of an element differed by 0.01 e in the median, and by about 0.3 e at most, in perchlorates, where our DFT code's match a calculation with all the electrons."}, "notes": ["Sites are numbered by element in the order of the structure's list, and are given only where an element's atoms differ by 0.05 e or more.", "A Bader charge is not an oxidation state: in a salt it's usually smaller, and in an alloy it also counts how the atoms share the space.", "Our own script averages the atoms' charges, and gives any maximum of the density on a bond between two like atoms of a non-metal or metalloid to those atoms.", "Electrons between the atoms, as in an electride, count as an atom's unless the density has a maximum there.", "The remaining notes are on the crystal's structure and ground state.", "r²SCAN puts the magnetic metals Cr, Fe and Co too low in energy beside many of their compounds, so one that has been made can seem unstable, most of all where that element is among its competing phases."], "caution": "The crystal's structure or ground state is in some doubt; see the notes after the results.", "values": {"mean_charges_e": {"Zr": 1.59, "Co": -0.23, "P": -1.36}, "charges_of_unlike_sites_e": {"Co1": -0.27, "Co2": -0.16, "Co3": -0.24, "P1": -1.36, "P2": -1.24, "P3": -1.49}, "mean_basin_volumes_Å3": {"Zr": 12.7, "Co": 12.0, "P": 16.8}}, "structure": {"cell": {"a": 6.236, "b": 3.706, "c": 10.763, "beta": 90.09}, "sites": [["Zr", "2e", 0.0185, 0.25, 0.1228], ["Zr", "2e", 0.1558, 0.25, 0.4234], ["Zr", "2e", 0.5204, 0.25, 0.2057], ["Co", "2e", 0.143, 0.25, 0.7048], ["Co", "2e", 0.5058, 0.25, 0.5893], ["Co", "2e", 0.64, 0.25, 0.9595], ["P", "2e", 0.2748, 0.25, 0.9266], ["P", "2e", 0.7229, 0.25, 0.4137], ["P", "2e", 0.7732, 0.25, 0.7482]], "relaxed_in": "r²SCAN", "starting_structure": "a calculated one from the Alexandria database"}, "ground_state": {"method": "r²SCAN", "program": "our DFT code", "energy_above_hull_meV_per_atom": 39, "magnetic_order": "none"}, "notes_on_the_results": {"notes": ["The remaining notes are on the crystal's structure and ground state.", "The crystal lies 39 meV per atom above another structure of this formula, one from the Materials Project in space group Pnma."]}, "run_times": {"this_property": ["Our DFT code, r²SCAN single point with Bader charges (18 atoms, 336 k-points): 17 s on 16 vCPUs (AMD EPYC)."]}}